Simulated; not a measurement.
{"formula": "PdAl4Si", "space_group": "R-3m", "property": "Bader charges", "method": {"name": "r²SCAN, with Bader's analysis of the density", "program": "our DFT code", "known_error": "In our tests on over 100 crystals, our DFT code's and VASP's mean charges of an element differed by 0.01 e in the median, and by about 0.3 e at most, in perchlorates, where our DFT code's match a calculation with all the electrons."}, "notes": ["Sites are numbered by element in the order of the structure's list, and are given only where an element's atoms differ by 0.05 e or more.", "A Bader charge is not an oxidation state: in a salt it's usually smaller, and in an alloy it also counts how the atoms share the space.", "Our own script averages the atoms' charges, and gives any maximum of the density on a bond between two like atoms of a non-metal or metalloid to those atoms.", "Electrons between the atoms, as in an electride, count as an atom's unless the density has a maximum there."], "caution": "The crystal's structure or ground state is in some doubt; see the notes after the results.", "structure": {"cell": {"a": 4.222, "c": 20.371}, "sites": [["Pd", "3a", 0, 0, 0], ["Al", "6c", 0, 0, 0.1209], ["Al", "6c", 0, 0, 0.3694], ["Si", "3b", 0, 0, 0.5]], "relaxed_in": "r²SCAN", "starting_structure": "a calculated one from the Materials Project"}, "values": {"mean_charges_e": {"Pd": -3.85, "Al": 1.65, "Si": -2.74}, "charges_of_unlike_sites_e": {"Al1": 1.58, "Al2": 1.72}, "mean_basin_volumes_Å3": {"Pd": 35.8, "Al": 9.2, "Si": 32.4}}, "ground_state": {"method": "r²SCAN", "program": "our DFT code", "energy_above_hull_meV_per_atom": 28, "magnetic_order": "none"}, "notes_on_the_results": {"notes": ["The remaining notes are on the crystal's structure and ground state.", "Another structure of this formula, one built by analogy with a form of PdGaAl₄, in space group I4_1/amd, lies 24 meV per atom below the crystal."]}, "run_times": {"this_property": ["Our DFT code, r²SCAN single point with Bader charges (6 atoms, 864 k-points): 10 s on 4 vCPUs (AMD EPYC)."]}}